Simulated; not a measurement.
{"formula": "SrYbH2Cl2", "space_group": "P4mm", "property": "refractive index and optical absorption", "method": {"name": "r²SCAN with spin–orbit coupling, by independent particles, with the shift that would give HSE06's gap without the coupling, and without excitons, local fields or phonons", "program": "dft"}, "notes": ["Optical spectrum by independent particles, in the DFT code with r²SCAN and spin–orbit coupling, on the structure that r²SCAN relaxed, without excitons, local fields or phonons. Each transition is smeared by 0.1 eV, which limits how well an onset is placed.", "The remaining notes are on the crystal's structure and ground state.", "r²SCAN binds trivalent Yb too weakly, by about 0.6 eV for each Yb atom beyond its usual error, and divalent YbCl₂ by 0.4, in our tests against measurement.", "r²SCAN puts ytterbium's filled 4f states too high, so the real gap may be much wider than r²SCAN's.", "The ground state's two gaps alone don't show whether spin–orbit coupling has inverted the bands.", "With spin–orbit coupling a gap in r²SCAN is usually too narrow, unless the bands are inverted, so it needn't be nearer the real one than the gap without."], "caution": "Some of these results are doubtful; see the notes after them.", "structure": {"cell": {"a": 3.939, "c": 6.896}, "sites": [["Sr", "1a", 0, 0, 0], ["Yb", "1b", 0.5, 0.5, 0.3983], ["H", "2c", 0.5, 0, 0.212], ["Cl", "1a", 0, 0, 0.5436], ["Cl", "1b", 0.5, 0.5, 0.8376]], "relaxed_in": "r²SCAN", "starting_structure": "a calculated one from the Open Quantum Materials Database"}, "values": {"refractive_index_at_589_nm": null, "onset_of_direct_absorption_at_1_per_μm_eV": null}, "ground_state": {"method": "r²SCAN", "program": "dft", "energy_above_hull_meV_per_atom": 44, "magnetic_order": "none"}, "notes_on_the_results": {"notes": ["Since the unshifted direct gap with the coupling is so narrow, none of the figures in these notes is given as a value.", "Every transition is moved up by 2.12 eV, which without the coupling would make the least direct gap 2.67 eV, as in HSE06. The coupling narrows r²SCAN's least direct gap by 0.40 eV, to 0.14 eV, which the shift makes 2.26 eV. It narrows r²SCAN's band gap by 0.40 eV, and the same change turns the 2.64 eV in HSE06 into 2.24 eV.", "Averaged over polarisations, absorption reaches 1 per μm (10⁴ cm⁻¹) at 2.26 eV, which is 0.03 eV above the band gap of 2.24 eV, and 10 per μm at 2.44 eV. At 589 nm (2.10 eV) there is none.", "The polarisations' onsets lie close together: their spread, from where one reaches 1 per μm to where all do, is 0.02 eV.", "Up to 9 eV, the mean ε₂, smoothed by 0.1 eV, has peaks of 1.8 at 2.5 eV, 1.3 at 3.3 eV and 6.0 at 8.7 eV.", "With the ions held, the mean permittivity is 3.93 in the static limit, for a long-wave index of 1.98 and a birefringence of 0.048. At 589 nm the mean refractive index is 2.20 (2.25 across c and 2.11 along c), with a birefringence of 0.145. The mean index rises by 0.0035 from 656 to 486 nm, for an Abbe number of 343.1, which doesn't count, since the crystal absorbs at or near those wavelengths.", "Sunlight (AM1.5G) offers 10.0 mA/cm² above the band gap of 2.24 eV, of which a film 500 nm thick on a mirror, with no reflection at its front, absorbs 9.5. With only the radiative loss of a perfect absorber with that gap, the film's efficiency would be 17.0%.", "Without the coupling, by the same functional and shift, absorption would reach 1 per μm at 2.69 eV, which is 0.05 eV above its band gap of 2.64 eV; the spread between polarisations would be 0.11 eV; the index at 589 nm would be 1.98; the film's efficiency would be 8.5%.", "The shift exceeds the unshifted direct gap with the coupling, so the strength of the absorption near the edge is uncertain. With the coupling the unshifted direct gap is under 0.15 eV. In this sum one k-point at so narrow a gap stands for its whole cell of the mesh, or is missed, so the absorption near the edge and the permittivity can be out several times over. r²SCAN misplaces the f levels of Yb, so the transitions from or to them are unreliable."], "on_the_method": {"known_error": "Our tests don't cover a spectrum that fails its checks."}}, "run_times": {"this_property": ["r²SCAN single point (6 atoms, 96 k-points): 5 s on 4 vCPUs (Intel Xeon).", "HSE06 single point (6 atoms, 128 k-points): 37 s on 16 vCPUs (Intel Xeon).", "r²SCAN+SOC single point with band energies (6 atoms, 128 k-points, with a search for the band edges over many further k-points): 11 s on 16 vCPUs (Intel Xeon).", "r²SCAN+SOC single point with independent-particle optics (6 atoms, 216 k-points, 27,000-point k-mesh for the optics, 64 empty bands): 15 min on 32 vCPUs (Intel Xeon).", "r²SCAN single point with independent-particle optics (6 atoms, 216 k-points, 27,000-point k-mesh for the optics, 57 bands): 98 s on 16 vCPUs (Intel Xeon).", "r²SCAN single point with independent-particle optics (6 atoms, 294 k-points, 147-point k-mesh for the optics, 57 bands, k·p interpolation between the k-points): 32 s on 4 vCPUs (Intel Xeon).", "Together these used 8.8 vCPU-hours."]}}